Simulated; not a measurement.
{"formula": "TaON", "space_group": "P2_1/c", "property": "vacancy", "of": {"defect": "N vacancy", "charge": 0}, "method": {"name": "r²SCAN supercell, relaxed in a fixed cell", "program": "our DFT code", "known_error": "In 25 pure metals the vacancy's energy was 0.3 eV from the measured one on average and up to 1.1 eV off, and five vacancies other than O's in compounds with a gap were 0.2 to 1.1 eV too low; no alloy or metallic compound was checked, and of magnetic compounds only two oxides, whose O vacancies were 0.3 and 0.9 eV too high."}, "notes": ["It is in a supercell of 96 atoms that repeats every 10.4 Å.", "In the compound the chemical potential of N is at most its element's, and wherever it is lower, the vacancy costs less by as much.", "This functional tends to spread electrons that may really be localised, with a distortion and a deep level, and no starting structure was made to localise one.", "Only the neutral defect was calculated, though in a crystal with a gap a charged one may cost less.", "The values leave out spin–orbit coupling.", "The remaining notes are on the crystal's structure and ground state.", "The gap in r²SCAN is typically 20 to 30% too narrow, by our tests."], "caution": "Some of these results are doubtful; see the notes after them.", "values": {"formation_energy_with_its_atom_put_in_its_element_eV": 3.04, "the_same_with_no_atom_moved_eV": 3.55, "element_as": "N₂ molecules", "change_of_net_moment_muB": null}, "structure": {"cell": {"a": 4.971, "b": 5.035, "c": 5.186, "beta": 99.63}, "sites": [["Ta", "4e", 0.2069, 0.0453, 0.2839], ["O", "4e", 0.4378, 0.1742, 0.653], ["N", "4e", 0.0558, 0.744, 0.5211]], "relaxed_in": "r²SCAN", "starting_structure": "a measured one from the Crystallography Open Database"}, "ground_state": {"method": "r²SCAN", "program": "our DFT code", "energy_above_hull_meV_per_atom": 0, "magnetic_order": "none"}, "notes_on_the_results": {"notes": ["Relaxing moves the nearest atoms: 4 Ta by 0.03 Å outwards on average.", "It has no moment in this cell, where both spins share an odd number of electrons equally, though a lone vacancy would have at least one unpaired. The crystal's gap in r²SCAN is 2.34 eV, and the vacancy leaves 2.0 electrons in it, about 0.9 eV above the valence band, and 1.0 electrons in the conduction band or near it. Electrons or holes crowd the band of so small a cell, and an estimate of that, 0.12 eV, has been taken off the energy. Even so, the vacancy's energy can lie 0.5 eV from a lone one's.", "A learned potential (PET-OMat) gave DFT its first guess, and found no other low minimum by pushing the atoms around this vacancy.", "The remaining notes are on the crystal's structure and ground state.", "Only estimates put some other structures of this formula higher, so one may still be lower. They rest partly on a stored DFT result in ABINIT's r²SCAN, shifted by a fit to the scale of our DFT code's r²SCAN, and partly on a structure that a learned potential relaxed, and DFT didn't."]}, "run_times": {"this_property": ["The learned potential PET-OMat, relaxations of a supercell with a vacancy (95 atoms, 1 defect position): 50 s on 16 vCPUs (Intel Xeon).", "Our DFT code, r²SCAN relaxation in a fixed cell, 2 runs (6 k-points): 2.3 min (96 atoms, 4 steps) and 4.7 min (95 atoms, 6 steps) on 16 vCPUs (AMD EPYC).", "Our DFT code, r²SCAN single point, 4 runs (95 atoms): from 77 s to 2.7 min (both of those: 6 k-points, spin-polarised) on 16 vCPUs, summing to 7.5 min.", "Our DFT code, r²SCAN single point, 2 runs (12 atoms): 3 s (48 k-points) and 6 s (160 k-points) on 4 vCPUs (AMD EPYC).", "Together these used 4.1 vCPU-hours.", "Its runs, timed or not, include those on the perfect crystal, but not any shared ones behind its element's energy."]}}